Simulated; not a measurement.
{"formula": "Sr4Sn4O11", "space_group": "P1", "property": "Seebeck coefficient against doping and temperature", "of": {"carriers": "electrons"}, "method": {"name": "Boltzmann equation at a constant relaxation time, on HSE06's bands with spin–orbit coupling, as our own script fitted them to its levels and r²SCAN's", "program": "The DFT code and BoltzTraP2 26.3.1", "known_error": "In our only tests with gaps over 1 eV in r²SCAN, on three oxides and TiCoSb, whose gaps reach 2.2 eV, it fell short of all 14 measured coefficients, typically by a third. Our checks add no k-points between the lines that a note describes, so a value can occasionally be off by several times what they show, above all where many bands cross near an edge, as in a supercell."}, "notes": ["Each mass is that of one parabolic band with as many electrons and the same conductivity or Seebeck coefficient.", "The values without an axis are for grains of all orientations side by side. In so low a symmetry the axes are the conductivity's principal ones, which are found anew at each doping and temperature.", "While one sign of carrier conducts, the coefficient depends on how the relaxation time changes with energy, and not on its length. The second set of values has scattering in proportion to the density of states, which in doped crystals missed measurements by more, nearly always falling short, and sometimes had the wrong sign.", "Doping only moves the Fermi level in the static crystal's bands, which is crude at 10²¹ per cm³. Phonon drag and polarons are left out, and whether the crystal can be so doped or so heated isn't calculated.", "The remaining notes are on the crystal's structure and ground state.", "The gap of an oxide of Zn, Cd, In or tetravalent Sn in r²SCAN is often half the real one."], "structure": {"cell": {"a": 5.747, "b": 5.7, "c": 8.214, "alpha": 89.32, "beta": 90.28, "gamma": 88.17}, "sites": [["Sr", "1a", 0, 0, 0], ["Sr", "1a", 0.005, 0.0402, 0.4917], ["Sr", "1a", 0.5056, 0.5621, 0.4919], ["Sr", "1a", 0.5125, 0.5194, 0.0011], ["Sn", "1a", 0.0113, 0.5227, 0.246], ["Sn", "1a", -0.0056, 0.5351, 0.747], ["Sn", "1a", 0.491, 0.0545, 0.7406], ["Sn", "1a", 0.5094, 0.0286, 0.2449], ["O", "1a", 0.0768, 0.531, -0.0051], ["O", "1a", 0.2262, 0.8054, 0.2761], ["O", "1a", 0.2371, 0.7741, 0.7084], ["O", "1a", 0.2952, 0.3114, 0.2906], ["O", "1a", 0.4427, 0.0465, 0.0028], ["O", "1a", 0.5812, -0.0035, 0.4863], ["O", "1a", 0.7291, 0.7407, 0.2074], ["O", "1a", 0.7179, 0.758, 0.7822], ["O", "1a", 0.8205, 0.2385, 0.7722], ["O", "1a", 0.7966, 0.2431, 0.2139], ["O", "1a", 0.9478, 0.5096, 0.4964]], "relaxed_in": "r²SCAN", "starting_structure": "a calculated one from the Open Quantum Materials Database"}, "values": {"net_doping_per_cm3": [1e+18, 1e+19, 1e+20, 1e+21], "seebeck_coefficient_microvolt_per_K": {"300 K": [-521, -328, -161, -67], "600 K": [-648, -451, -262, -108], "900 K": [-707, -509, -314, -133]}, "seebeck_coefficient_with_scattering_by_density_of_states_microvolt_per_K": {"300 K": [-433, -240, -84, -10], "600 K": [-551, -354, -170, -58], "900 K": [-626, -429, -238, -94]}, "seebeck_coefficient_by_axis_microvolt_per_K": {"best conducting": {"300 K": [-510, -317, -154, -67], "600 K": [-642, -445, -258, -106], "900 K": [-703, -505, -311, -131]}, "second": {"300 K": [-552, -357, -180, -74], "600 K": [-668, -471, -279, -115], "900 K": [-720, -522, -326, -139]}, "third": {"300 K": [-515, -321, -147, -33], "600 K": [-618, -421, -230, -75], "900 K": [-679, -481, -286, -118]}}, "conductivity_over_relaxation_time_1e18_per_ohm_m_s": {"300 K": [0.042, 0.42, 3.9, 27], "600 K": [0.033, 0.33, 3.1, 24], "900 K": [0.027, 0.27, 2.6, 21]}, "conductivity_over_relaxation_time_by_axis_1e18_per_ohm_m_s": {"best conducting": {"300 K": [0.083, 0.81, 7.2, 47], "600 K": [0.06, 0.6, 5.7, 42], "900 K": [0.048, 0.48, 4.6, 38]}, "second": {"300 K": [0.032, 0.32, 3.4, 28], "600 K": [0.031, 0.31, 3.0, 25], "900 K": [0.027, 0.27, 2.6, 23]}, "third": {"300 K": [0.012, 0.11, 1.1, 4.7], "600 K": [0.0078, 0.077, 0.71, 4.0], "900 K": [0.0054, 0.054, 0.51, 3.5]}}, "undoped_seebeck_coefficient_microvolt_per_K": {"900 K": -7}, "undoped_seebeck_coefficient_with_scattering_by_density_of_states_microvolt_per_K": {"900 K": 323}, "undoped_seebeck_coefficient_by_axis_microvolt_per_K": {"best conducting": {"900 K": -33}, "second": {"900 K": 106}, "third": {"900 K": -798}}, "undoped_conductivity_over_relaxation_time_1e18_per_ohm_m_s": {"900 K": 5.1e-05}, "undoped_conductivity_over_relaxation_time_by_axis_1e18_per_ohm_m_s": {"best conducting": {"900 K": 8.4e-05}, "second": {"900 K": 6.3e-05}, "third": {"900 K": 6.3e-06}}, "undoped_carriers_of_each_sign_per_cm3": {"900 K": 940000000000000.0}, "fermi_level_above_the_conduction_band_bottom_eV": {"300 K": [-0.08, -0.02, 0.06, 0.19], "600 K": [-0.25, -0.13, 0.0, 0.17], "900 K": [-0.44, -0.26, -0.08, 0.14]}, "conductivity_mass_in_electron_masses": {"300 K": [0.67, 0.68, 0.72, 1.1], "600 K": [0.85, 0.86, 0.9, 1.2], "900 K": [1.1, 1.1, 1.1, 1.3]}, "seebeck_mass_in_electron_masses": {"300 K": [1.2, 1.3, 1.5, 2.3], "600 K": [1.7, 1.7, 1.7, 2.0], "900 K": [1.7, 1.8, 1.8, 1.7]}, "highest_power_factor_over_relaxation_time_1e10_W_per_m_K2_s": {"300 K": 13, "600 K": 31, "900 K": 41}, "doping_at_that_power_factor_per_cm3": {"300 K": 7e+20, "600 K": 5e+20, "900 K": 6e+20}, "seebeck_coefficient_at_that_power_factor_microvolt_per_K": {"300 K": -78, "600 K": -148, "900 K": -174}, "with_a_coefficient_of_at_least_100_microvolt_per_K": {"highest_power_factor_over_relaxation_time_1e10_W_per_m_K2_s": {"300 K": 12}, "doping_at_that_power_factor_per_cm3": {"300 K": 3e+20}, "seebeck_coefficient_at_that_power_factor_microvolt_per_K": {"300 K": -101}}, "gap_of_these_bands_eV": 1.93}, "ground_state": {"method": "r²SCAN", "program": "dft", "energy_above_hull_meV_per_atom": 76, "magnetic_order": "none"}, "notes_on_the_results": {"notes": ["The bands are r²SCAN's, corrected by a fit to HSE06's own levels at 40 k-points. Near the edges the fit misses a point that is left out of it by about 1 meV, on average.", "The bands have a gap of 1.93 eV, against a gap of 1.47 eV in r²SCAN with spin–orbit coupling.", "Within 0.3 eV of their bottom, the conduction bands have minima at the zone-boundary point k = (0.5, 0, 0) (one valley), at the zone-boundary point k = (0, 0.5, 0) (one valley, 0.04 eV higher) and at the zone-boundary point k = (0.5, 0.5, 0) (one valley, in one spin–orbit branch, 0.18 eV higher). Here k is in the reciprocal axes of the conventional cell. Valleys with a barrier of under 15 meV between them count as one. Where the coupling parts the spins, a valley that is named for a point may lie beside it. Where two bands cross, the interpolation can make the crossing look like a valley.", "The sums count the calculated bands' states within 1.2 eV of the band edges, with BoltzTraP2's limit on the Fermi function's argument (fd._FD_XMAX) set to 60. For the second set, our script finds the mean squared velocity at each energy in bins of 0.005 meV, on up to eight randomly shifted k-meshes.", "BoltzTraP2 interpolated the bands from 1,264 k-points that symmetry leaves distinct, and misses further points near the edges by about 1 meV. The crystal's lattice planes lie up to 8.2 Å apart, so each k-point near a band edge was put on a line of 12 across the zone, at right angles to those planes. As a check, the sums were repeated with lines of half as many, and with a Fourier series that is smoother from one line to the next, each time with other random shifts. That changes the given tables of Seebeck coefficients and conductivities by 1% or less, with a coefficient's size taken as at least 86 μV/K and at most 500.", "The undoped values hang on the gap, and the coefficient above all on the assumption that electrons and holes have the same relaxation time. At 900 K the two sets disagree even in its sign, so the bands alone don't settle it. At 900 K they hold only for a perfect crystal, since a real one's defects can outnumber so few carriers. At 300 and 600 K so few carriers cross the gap that they aren't given.", "The highest power factor is sought among the dopings of 10¹⁷ to 10²¹ per cm³ that give the coefficient the carriers' own sign, and leave the Fermi level within 0.5 eV of the gap. At 300 K its coefficient is under 100 μV/K in size, so the carriers' own conduction of heat would leave a poor thermoelectric."]}, "run_times": {"this_property": ["r²SCAN+SOC single point with band energies, 9 runs (19 atoms, 36 k-points): from 24 s (bands at 10 k-points) to 82 s (bands at 89 k-points) on 16 vCPUs (AMD EPYC), summing to 9.9 min.", "Gaussian-process model of a hybrid's correction to the bands, 3 runs: 2 s each on 4 vCPUs (AMD EPYC), summing to 6 s.", "HSE06+SOC single point with band energies, 3 runs (19 atoms, 18 k-points, light settings): from 91 s to 2.3 min (both of those: bands at 9 k-points) on 32 vCPUs (AMD EPYC), summing to 5.4 min.", "r²SCAN+SOC single point with band energies, 7 runs (19 atoms, 36 k-points): from 83 s (bands at 94 k-points) to 2.1 min (bands at 95 k-points) on 16 vCPUs (Intel Xeon), summing to 12 min.", "BoltzTraP2, band interpolation and Boltzmann transport, 3 runs (19 atoms, 6 bands): from 10 s to 17 s (both of those: 1,264 irreducible k-points) on 4 vCPUs (AMD EPYC), summing to 37 s.", "BoltzTraP2, band interpolation and search for valleys (19 atoms, 6 bands, 608 irreducible k-points): 4 s on 4 vCPUs (AMD EPYC).", "Together these used 8.9 vCPU-hours."]}}